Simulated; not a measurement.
{"formula": "Sr6Sb3P", "space_group": "P2_1/c", "property": "refractive index and optical absorption", "method": {"name": "r²SCAN+rVV10 by independent particles, moved to HSE06's gap, without excitons, local fields, phonons or spin–orbit coupling", "program": "dft", "known_error": "In our tests on 54 crystals with direct gaps over 1.2 eV, it missed the refractive index measured below the gap by 3% on average, while Abbe numbers were about a quarter too high, and absorption near the edge was often only half the measured."}, "notes": ["If p, d or f levels of Sb form a band edge, spin–orbit coupling mixes them, which can brighten a weak or forbidden transition, though not one that parity forbids, and can shrink the spread between polarisations.", "The onsets share the error of HSE06's gap. In our tests on 150 semiconductors to which it gave 1 to 4 eV, HSE06 missed the measured gap by 0.3 eV on average, and was up to about 1 eV too narrow in ionic ones.", "The remaining notes are on the crystal's structure and ground state.", "The gap in r²SCAN+rVV10 is typically 20 to 30% too narrow, by our tests."], "caution": "Some of these results are doubtful; see the notes after them.", "values": {"refractive_index_at_long_wavelengths": 2.78, "electronic_permittivity": 7.7, "refractive_index_at_589_nm": 3.67, "refractive_index_at_589_nm_by_polarisation": {"at 6° from a": 3.51, "nearly perpendicular to the ab plane": 3.67, "along b": 3.83}, "birefringence_at_long_wavelengths": 0.067, "birefringence_at_589_nm": 0.324, "abbe_number": null, "onset_of_direct_absorption_at_1_per_μm_eV": 1.6, "onset_above_band_gap_eV": 0.19, "onset_of_direct_absorption_at_10_per_μm_eV": 2.03, "direct_absorption_at_589_nm_per_μm": 14, "efficiency_of_an_ideal_solar_cell_0.5_μm_thick_by_direct_absorption_percent": 27.1}, "structure": {"cell": {"a": 7.975, "b": 8.538, "c": 13.829, "beta": 124.91}, "sites": [["Sr", "4e", 0.1312, 0.1809, 0.4355], ["Sr", "4e", 0.251, 0.6999, 0.4278], ["Sr", "4e", 0.3995, 0.0687, 0.2595], ["Sb", "2a", 0, 0, 0], ["Sb", "4e", 0.2227, 0.0772, 0.7478], ["P", "2d", 0.5, 0, 0.5]], "relaxed_in": "r²SCAN+rVV10", "starting_structure": "a calculated one from the Alexandria database"}, "ground_state": {"method": "r²SCAN+rVV10", "program": "dft", "energy_above_hull_meV_per_atom": 54, "magnetic_order": "none"}, "notes_on_the_results": {"notes": ["Every transition is moved up by 0.18 eV, which makes the least direct gap 1.41 eV, as in HSE06. That is also its band gap.", "The transition across r²SCAN+rVV10's least direct gap, at Γ, is weak: its Kane energy 2|p|²/m is 0.98 eV, as a mean over polarisations. The first transition at that point whose mean Kane energy is 1 eV or more lies 0.10 eV higher.", "Some polarisation reaches 1 per μm at 1.48 eV, and at 1.73 eV all of them do, a spread of 0.25 eV. The first polarisation lies at 4° from c and the last at 50° from c, 46° apart.", "Up to 8 eV, the mean ε₂, smoothed by 0.1 eV, has a peak of 11 at 3.1 eV.", "Light of 589 nm lies above the direct gap, so the index there is the real part of a complex one, which we haven't tested and which can change fast with the wavelength. The mean index rises by 0.0700 from 656 to 486 nm, for an Abbe number of 38.1, which doesn't count, since the crystal absorbs at or near those wavelengths.", "Sunlight (AM1.5G) offers 32.5 mA/cm² above the band gap of 1.41 eV, of which a film 500 nm thick on a mirror, with no reflection at its front, absorbs 26.6. With only the radiative loss of a perfect absorber with that gap, a film's efficiency would be 27.1%.", "Spin–orbit coupling, which is left out, narrows the least direct gap by 0.07 eV, and may move the onsets by as much."]}, "run_times": {"this_property": ["HSE06 single point with band energies (20 atoms, 18 k-points, bands at 8 k-points): 41 s on 32 vCPUs (AMD EPYC).", "r²SCAN+rVV10 single point with independent-particle optics (20 atoms, 24 k-points, 12-point k-mesh for the optics, 299 bands, k·p interpolation between the k-points): 57 s on 16 vCPUs (AMD EPYC).", "r²SCAN+rVV10 single point with independent-particle optics (20 atoms, 24 k-points, 1 k-point for the optics, 95 empty bands): 32 s on 16 vCPUs (Intel Xeon).", "Together these used 46 vCPU-minutes."]}}